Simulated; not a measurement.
{"series": "Knocking Nb, kicked with any ligands of its own, off Nb, along the normal", "what_changes": "the face and its ending, and with them the slab", "about": "These values are gathered from the members' own records, and the series may have further members that aren't given here. A pair of members is compared in the methods that have both. The methods disagree on it if two put it in opposite orders, each by more than any stated margin, and it's otherwise too close to tell if one is within that margin. Signs are counted likewise. A percentage is null where the mean size is within the margin. Agreement between methods doesn't show that they're right.", "quantities": [{"quantity": "the least kick that takes it off, in eV", "methods_and_checks": ["Molecular dynamics in r²SCAN in VASP, on few k-points, with each threshold found to within 3%. Where surfaces are compared, each has one site, chosen for its few bonds to the host, and beside a foreign atom if any is. It needn't be the easiest site. A group's atoms all get the same velocity, and the threshold for a recoil of just one of them could be quite different. A sample was searched again in other functionals. Three thresholds in r²SCAN were checked against electron-beam damage. A threshold's largest part is the energy to free an atom, which was checked by 24 elements' cohesive energies, without zero-point or spin–orbit terms. In r²SCAN those are a mean of 0.36 eV (6%) off, and the differences between elements 0.51 eV (25%), of which 94% have the right sign. The three thresholds meet the marks that were set beforehand, but those differences miss theirs, of 20%, so a comparison between elemental solids is rough."], "members": [{"member": "bare Nb(100): Nb from atom 48, with 9 bonds to Nb", "r²SCAN": 7.42}, {"member": "bare Nb(110): Nb from atom 48, with 10 bonds to Nb", "note": "Its own record lists doubts.", "r²SCAN": 8.56}]}, {"quantity": "the frozen removal energy, in eV", "methods_and_checks": ["In VASP, on few k-points. The energy to take the kicked atoms far away with every atom frozen, theirs and the slab's, as single points on the r²SCAN structure. The slab and the free atoms are each neutral, and each the lowest that a few starting spins led to. The other methods start from r²SCAN's electronic states, and only rVV10 has long-range dispersion. Nothing relaxes, so it's more than a desorption energy. It can't be measured."], "members": [{"member": "bare Nb(100): Nb from atom 48, with 9 bonds to Nb", "r²SCAN": 6.94, "r²SCAN+rVV10": 7.34, "PBEsol": 8.36, "RPBE": 6.83}, {"member": "bare Nb(110): Nb from atom 48, with 10 bonds to Nb", "note": "Its own record lists doubts.", "r²SCAN": 8.05, "r²SCAN+rVV10": 8.43, "PBEsol": 9.52, "RPBE": 7.84}], "agreement": {"margin": 0.1, "all methods": {"on_each_member's_sign": {"agree": 2, "disagree": 0}, "on_each_pair's_order": {"agree": 1, "disagree": 0}}, "r²SCAN+rVV10 against r²SCAN": {"on_each_member's_sign": {"agree": 2, "disagree": 0}, "on_each_pair's_order": {"agree": 1, "disagree": 0}, "mean_difference": 0.39, "mean_absolute_difference_as_percent_of_the_mean_size": 5.2, "mean_absolute_difference_in_changes_between_members_as_percent_of_their_mean_size": 1.8}, "PBEsol against r²SCAN": {"on_each_member's_sign": {"agree": 2, "disagree": 0}, "on_each_pair's_order": {"agree": 1, "disagree": 0}, "mean_difference": 1.44, "mean_absolute_difference_as_percent_of_the_mean_size": 19.3, "mean_absolute_difference_in_changes_between_members_as_percent_of_their_mean_size": 4.5}, "RPBE against r²SCAN": {"on_each_member's_sign": {"agree": 2, "disagree": 0}, "on_each_pair's_order": {"agree": 1, "disagree": 0}, "mean_difference": -0.16, "mean_absolute_difference_as_percent_of_the_mean_size": 2.1, "mean_absolute_difference_in_changes_between_members_as_percent_of_their_mean_size": 9.0}}}]}